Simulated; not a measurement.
{"formula": "RbKCdBr4", "space_group": "P2_1/m", "property": "effective masses", "method": {"name": "r²SCAN+rVV10 without spin–orbit coupling or phonons, as the bare bands' conductivity masses, averaged over each edge's carriers at 300 K", "program": "The DFT code and BoltzTraP2 26.3.1", "known_error": "In our tests against HSE06 with spin–orbit coupling, r²SCAN's mean masses were 8% off for the electrons of 12 semiconductors and 13% off for the holes of nine, which were mostly too light."}, "notes": ["A carrier's mass is the harmonic mean over directions.", "The distance to the next band is the least at one k-point, among the states within 0.1 eV of the edge.", "The remaining notes are on the crystal's structure and ground state.", "The gap of a halide in r²SCAN+rVV10 is typically 25 to 35% too narrow, by our tests."], "values": {"electron_mass_mₑ": 0.44, "electron_masses_by_direction_mₑ": {"along b": 0.42, "at 3° from c": 0.43, "at 3° from the normal to the bc plane": 0.48}, "electron_density_of_states_mass_mₑ": 0.43, "effective_density_of_conduction_states_at_300_K_per_cm3": 7.1e+18, "conduction_bottom_at": "Γ", "distance_to_the_next_conduction_band_eV": 0.98, "hole_mass_mₑ": 1.2, "hole_masses_by_direction_mₑ": {"along b": 0.42, "at 12° from the normal to the bc plane": 16, "at 12° from c": 28}, "hole_density_of_states_mass_mₑ": 3.6, "effective_density_of_valence_states_at_300_K_per_cm3": 1.7e+20, "valence_top_at": "Γ", "distance_to_the_next_valence_band_eV": 0.0}, "structure": {"cell": {"a": 7.552, "b": 7.484, "c": 9.215, "beta": 107.8}, "sites": [["Rb", "2e", 0.2523, 0.25, 0.4418], ["K", "2e", 0.2736, 0.25, 0.9406], ["Cd", "2e", 0.7312, 0.25, 0.8129], ["Br", "2e", 0.9176, 0.25, 0.6196], ["Br", "2e", 0.934, 0.25, 0.0951], ["Br", "4f", 0.5089, 0.0112, 0.2446]], "relaxed_in": "r²SCAN+rVV10", "starting_structure": "a calculated one from the Alexandria database"}, "ground_state": {"method": "r²SCAN+rVV10", "program": "dft", "energy_above_hull_meV_per_atom": 41, "magnetic_order": "none"}, "run_times": {"this_property": ["r²SCAN+rVV10 single point with band energies, 6 runs (14 atoms, 3×3×3 k-mesh): from 11 s (bands at 39 k-points) to 46 s (bands at 320 k-points) on 16 vCPUs, summing to 2.5 min.", "BoltzTraP2, band interpolation and Boltzmann transport (14 atoms, 6 bands, 663 irreducible k-points): 18 s on 4 vCPUs (AMD EPYC).", "Together these used 42 vCPU-minutes."]}}